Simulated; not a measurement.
{"formula": "Cs8AuI4Cl3", "space_group": "R-3m", "property": "relaxed structure and formation energy", "method": {"name": "r²SCAN+rVV10", "program": "our DFT code"}, "notes": ["A learned potential took the relaxation's first steps, and DFT finished it. No distortion of lower symmetry was looked for, except any that an order of spins or orbitals brings, so the crystal may be unstable against one.", "The values with spin–orbit coupling rest on a further run, with no atom moved. All the others leave it out. In our tests on six compounds, our DFT code and VASP differed by 0.01 eV per atom on average in the coupling's effect on the formation energy.", "The hull is built from a list of measured and predicted phases of these elements, in the same method. Most of those were relaxed by a learned potential and then loosely by DFT, which in a few left the potential's cell as it was.", "In our tests the cohesive energies of 22 transition metals missed by 0.4 eV per atom on average, and a compound carries its elements' errors in proportion.", "A label such as Cs1 counts that element's sites, in the structure's order.", "The formation energy is relative to bcc Cs, fcc Au, solid I₂ and Cl₂ molecules.", "Our list of phases has no other structure of this formula, so none was compared.", "In our tests on compounds of Rh, Ir, Pd, Pt or Au with oxygen or a halogen, the gap in r²SCAN+rVV10 was typically 30 to 50% narrower than HSE06's, which may itself be too wide.", "With spin–orbit coupling a gap in r²SCAN+rVV10 is usually too narrow, so it needn't be nearer the real one than the gap without."], "caution": "Some of these results are doubtful; see the notes after them.", "values": {"formation_energy_eV_per_atom": -1.761, "energy_above_hull_meV_per_atom": 58, "cohesive_energy_eV_per_atom": 3.0, "band_gap_eV": 3.94, "density_g_per_cm3": 3.98, "volume_Å3_per_atom": 48.85, "magnetic_order": "none", "formation_energy_with_spin_orbit_eV_per_atom": -1.747, "band_gap_with_spin_orbit_eV": 3.74, "dimensions_of_bonding": 3, "is_polar": false, "nearest_neighbours_Å": {"Cs–Cl": 3.51, "Cs–Au": 3.56, "Cs–I": 3.76}, "neighbours": {"Cs1": "3 Cl at 3.51 Å and 3 I at 3.81 Å [CsCl₃I₃ octahedron, angles 86 to 95°]", "Cs2": "2 Cl at 3.51 Å, 1 Au at 3.56 Å and 3 I (1 at 3.76 and 2 at 3.81 Å)", "Au": "6 Cs at 3.56 Å [octahedron, angles 85 to 95°]", "I1": "6 Cs at 3.76 Å", "I2": "6 Cs at 3.81 Å", "Cl": "6 Cs at 3.51 Å"}, "lowest_mixture_of_other_formulas": [{"formula": "CsI", "space_group": "Pm-3m", "share_of_atoms": 0.5, "formation_energy_eV_per_atom": -1.802, "structure_is_from": "the Materials Project"}, {"formula": "CsCl", "space_group": "Pm-3m", "share_of_atoms": 0.375, "formation_energy_eV_per_atom": -2.341, "structure_is_from": "the Materials Project"}, {"formula": "CsAu", "space_group": "Cmcm", "share_of_atoms": 0.125, "formation_energy_eV_per_atom": -0.321, "structure_is_from": "Alexandria"}], "energy_above_that_mixture_meV_per_atom": 58}, "structure": {"cell": {"a": 10.341, "c": 25.322}, "sites": [["Cs", "6c", 0, 0, 0.2601], ["Cs", "18h", 0.1642, 0.8358, 0.5925], ["Au", "3a", 0, 0, 0], ["I", "3b", 0, 0, 0.5], ["I", "9d", 0.5, 0, 0.5], ["Cl", "9e", 0.5, 0, 0]], "relaxed_in": "r²SCAN+rVV10", "before_relaxation": {"source": "a calculated one from the Alexandria database", "space_group": "R-3m", "cell": {"a": 10.596, "c": 26.028}, "sites": [["Cs", "6c", 0, 0, 0.2581], ["Cs", "18h", 0.1631, 0.8369, 0.5903], ["Au", "3a", 0, 0, 0], ["I", "3b", 0, 0, 0.5], ["I", "9d", 0.5, 0, 0.5], ["Cl", "9e", 0.5, 0, 0]]}}, "notes_on_the_results": {"notes": ["The CsAu in the mixture lies 4 meV per atom below a measured form, which is in space group Pm-3m (COD 1517937).", "No moments survive from a start with parallel spins.", "Whether the band gap is direct is left open, since the calculated cell is nearly 4 copies of a smaller one, whose bands it folds together."], "on_the_method": {"known_error": "On compounds with a large volume per atom in our tests, it missed measured formation enthalpies by 0.06 eV per atom and volumes by 1.7% on average. Its competing phases and elements may have used any of our builds. Put on one zero, their energies agreed within 0.13 meV per atom in nine of ten, but about one magnetic run in fifty ended in another state."}}, "run_times": {"relaxation_and_ground_state": ["The learned potential PET-MAD, first guess at the structure, which DFT may not use (16 atoms): 14 s on 4 vCPUs (Intel Xeon).", "Our DFT code, r²SCAN+rVV10 single point, 2 runs (16 atoms): 11 s (2×2×2 k-mesh) and 28 s (16 k-points, spin-polarised) on 4 vCPUs (Intel Xeon).", "Our DFT code, r²SCAN+rVV10 relaxation, 2 runs (16 atoms): 8 s (4×4×4 k-mesh, 2 steps) and 9 s (16 k-points, 7 steps) on 16 vCPUs (Intel Xeon).", "Our DFT code, r²SCAN+rVV10 single point with band energies (16 atoms, 16 k-points, bands at 13 k-points): 13 s on 16 vCPUs (Intel Xeon).", "Our DFT code, r²SCAN+rVV10 single point with band energies (16 atoms, 16 k-points, bands at 8 k-points): 18 s on 4 vCPUs (Intel Xeon).", "Our DFT code, r²SCAN+rVV10+SOC single point with band energies, 2 runs (16 atoms, 2×2×2 k-mesh): 16 s (with a search for the band edges over many further k-points) and 18 s (bands at 6 k-points) on 16 vCPUs (Intel Xeon).", "Together these used 22 vCPU-minutes."]}}